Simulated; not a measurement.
{"formula": "ZrFe2", "space_group": "Fd-3m", "property": "relaxed structure and ground state", "method": {"name": "rVV10", "program": "VASP 6.6.1", "in_general": "The crystal is relaxed with density functional theory in VASP, a plane-wave PAW code, using rVV10, a nonlocal van der Waals functional, with spin. DFT starts from a learned potential's guess (PET-MAD or PET-OMat) where that lies near the starting structure, and from the starting structure too where the guess goes far. A few collinear magnetic orders are tried wherever a moment survives, and the relaxation keeps the starting symmetry unless such an order lowers it. All this is at 0 K, for perfectly ordered crystals, without zero-point energy, spin–orbit coupling or a Hubbard U. VASP gives the energies, forces and stresses, and our own optimiser moves the atoms and the cell, with the stress corrected for the finite cutoff.", "caveats": ["This functional's exchange is a GGA's, which makes a magnetic insulator's gap far too narrow, or closes it. In our test rev-vdW-DF2 gave NiCl₂ 1.0 eV, where HSE06 gave 4.2."]}, "notes": ["This functional's exchange is a GGA's, which makes a magnetic insulator's gap far too narrow, or closes it. In our test rev-vdW-DF2 gave NiCl₂ 1.0 eV, where HSE06 gave 4.2."], "values": {"volume_Å3_per_atom": 14.64, "density_g_per_cm3": 7.67, "formation_energy_eV_per_atom": -0.294, "band_gap_eV": 0.0, "magnetic_order": "ferromagnetic", "net_spin_moment_μB_per_formula_unit": 2.98, "largest_atomic_spin_moment_μB": 1.83}, "structure": {"origin_choice": 2, "cell": {"a": 7.057}, "sites": [["Zr", "8a", 0.125, 0.125, 0.125], ["Fe", "16d", 0.5, 0.5, 0.5]], "relaxed_in": "rVV10", "starting_structure": "a measured one from the Crystallography Open Database", "before_relaxation": {"space_group": "Fd-3m", "origin_choice": 2, "cell": {"a": 7.087}, "sites": [["Zr", "8a", 0.125, 0.125, 0.125], ["Fe", "16d", 0.5, 0.5, 0.5]]}}, "measured": ["Measured at an unlisted temperature: a = 7.087 Å (Brückner et al., Physica Status Solidi 23, 475, 1967; COD 1523305). The relaxed volume is 1.3% smaller."], "notes_on_the_results": {"notes": ["Relaxed ZrFe₂: space group Fd-3m, 6 atoms in the primitive cell, 14.64 Å³ per atom, 7.67 g/cm³", "Neighbours: Zr has 12 Fe at 2.93 Å and 4 Zr at 3.06 Å. Fe has 6 Fe at 2.49 Å and 6 Zr at 2.93 Å [icosahedron].", "Formation energy: −0.294 eV per atom, from hcp Zr (space group P6_3/mmc) and ferromagnetic bcc Fe (space group Im-3m).", "Magnetism: ferromagnetic, with a net moment of 2.98 μB per formula unit (μ₀M = 0.790 T). The moments within atomic spheres, whose radii are about 0.4 of each atom's shortest bond and so grow with it, are Zr −0.37, Fe 1.83 μB. The opposed moments on Zr are too small to count in the order's name, and over 0.5 μB they would make it ferrimagnetic.", "This is the lowest state found from 12 collinear starts. On the structure relaxed from parallel spins, rougher runs with fewer k-points give the states these energies in meV per Fe, by the share of Fe–Fe pairs that are opposed: parallel, 0; 1/4 at 2.49 Å and half at 4.32 Å, +65; 1/3 at 2.49 Å and 2/3 at 4.32 Å (1.3 μB on Fe), +111; 2/3 at 2.49 Å and 2/3 at 4.32 Å (1.0 μB on Fe), +132. With each relaxed and with the full k-points, the best other state lies 58 meV per Fe higher. The list leaves out further states, from +165 up.", "Band gap (rVV10): none, so it is a metal. The density of states at the Fermi level, averaged over about 0.1 eV, is 0.76 per eV per atom. Its spin polarisation is 9%, in favour of the minority spin."]}, "run_times": {"this_calculation": ["VASP, rVV10 single point, 17 runs: from 34 s (6 atoms, 4×4×4 k-mesh, spin-polarised, light settings) to 8.3 min (12 atoms, 256 k-points, spin-polarised) on 16 vCPUs, summing to 44 min.", "The learned potential PET-OMat, finite-difference Hessian to precondition DFT's relaxation, 2 runs: 6 s (6 atoms) and 8 s (12 atoms) on 4 vCPUs (Intel Xeon).", "VASP, rVV10 relaxation, 2 runs (spin-polarised): 3.1 min (6 atoms, 6×6×6 k-mesh, 3 steps) and 20 min (12 atoms, 108 k-points, 5 steps) on 16 vCPUs.", "VASP, rVV10 single point with band energies (6 atoms, 8×8×8 k-mesh, bands at 68 k-points, spin-polarised): 2.2 min on 16 vCPUs (Intel Xeon).", "Together these used 19 vCPU-hours."]}}